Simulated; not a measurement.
{"material": "amorphous Sc₂Si₂O₇ on Ge", "family": "amorphous insulators on silicon, germanium and other cubic channels", "design": {"channel": "Ge", "host": "Sc", "guest": "Si", "share": 0.5, "nitrogen": 0}, "what": "one periodic stack of amorphous Sc₂Si₂O₇ and Ge(001), with two interfaces", "formula": "Sc24Ge88O100Si24", "method": "A stack is periodic, with two abrupt interfaces on Ge(001), and has no native oxide, interlayer, hydrogen or fixed charge. The insulator has just enough extra anions to take the electrons of the faces' cut bonds. The insulator was melted and quenched between the faces by the learned potential PET-MAD, with every mass set to 25 u, under restraints that keep the channel whole, its back bonds free of anions, the anions apart and the film unpolarised. Then r²SCAN relaxed it for up to about eight steps at one k-point, with the channel's inner planes held, and lined up the two sides by the potentials at their atoms. The insulator's edges are medians over 6 cells of the glass alone, which PET-MAD quenched and r²SCAN relaxed. They are from PBE0 with 1/ε∞ of exact exchange, in one snapshot of PET-MAD's zero-point and 300 K vibrations. The channel's edges are HSE06's at r²SCAN's lattice, with the valence edge raised as spin–orbit coupling raises r²SCAN's. The code is our DFT code, but for the channel's lattice and spin–orbit shift and the glass's ε∞, which are VASP's.", "check_against_measurements": {"summary": "This method failed its check, against internal photoemission from one group on 12 channels and photoemission from seven groups on silicon. Between channels, a change in the insulator's conduction edge over the channel's valence edge was 0.68 eV off (root mean square), where 0.5 was allowed and predicting no change gives 0.70. A change of insulator was 0.69 eV off for electrons, against 0.64, and 0.87 for holes, against 0.92. Without silica, both were about twice as far off as predicting no change. Against internal photoemission, the conduction edges of insulators other than silica lay 0.5 eV too low on silicon, on average, and 0.5 eV too high on germanium. Barriers for holes were 0.7 eV too high on average, and Al₂O₃'s and HfO₂'s on silicon 0.9 to 2.3 eV too high. Nine of the alloy channels weren't compared, SiGe among them. The channel's gap, which the barrier for electrons subtracts, is unchecked, as are the density, the permittivity and the bonds.", "properties": {}}, "caveats": ["The potential feels no long-range field, and it sets where the ions near the interface end up, and so the interface's dipole. Melting eight pairs again in r²SCAN moved their mean barriers by up to 0.7 eV, and the standard errors leave that out.", "A stack has a gap if r²SCAN gives it over 0.3 eV at its one k-point. The others are averaged in, and the mean is unsound if they are the majority.", "By our own rule, a cell is partly crystallised if its cations' strongest Bragg peak is over half a perfect crystal's. Glassy ones have 0.15 to 0.4 of it, and some lie between.", "The hybrid's gaps of these glasses can miss those of real films by about 2 eV either way. Silica's is 9.9 eV against a measured 8.9 (Afanas'ev and Stesmans, 2000)."], "this_stack": {"electron_barrier_ev": 3.23, "hole_barrier_ev": 3.611, "r2scan_gap_at_one_k_point_ev": 0.633}, "mean_of_all_stacks": {"electron_barrier_ev": 3.329, "hole_barrier_ev": 3.513, "percent_with_a_gap": 80.0}, "partly_crystallised": false, "strongest_bragg_peak_of_the_cations": 0.184, "mean_atom_of_the_channel_faces": {"bonds_to_insulator_anions": 2.062, "bonds_to_insulator_cations": 0.0, "bonds_along_the_face": 0.0, "share_with_under_four_bonds": 0.062}, "largest_force_left_ev_angstrom": 1.306, "quench_ps": 13.8, "structure_from_learned_potential": {"lattice_angstrom": [[11.361, 0.0, 0.0], [0.0, 11.361, 0.0], [0.0, 0.0, 33.05]], "sites_fractional": [["Ge", 0.0126, 0.9983, 0.4198], ["Ge", 0.2156, 0.2095, 0.4291], ["Ge", 0.9963, 0.4921, 0.4289], ["Ge", 0.2767, 0.7791, 0.4478], ["Ge", 0.487, 0.0011, 0.4281], ["Ge", 0.783, 0.2737, 0.4337], ["Ge", 0.5115, 0.5153, 0.4329], ["Ge", 0.7961, 0.8075, 0.4351], ["Ge", 0.1275, 0.3702, 0.3873], ["Ge", 0.3668, 0.1225, 0.3834], ["Ge", 0.1447, 0.8604, 0.3868], ["Ge", 0.3634, 0.6327, 0.3928], ["Ge", 0.6277, 0.3751, 0.3911], ["Ge", 0.8754, 0.1293, 0.3858], ["Ge", 0.6347, 0.8863, 0.3892], ["Ge", 0.8807, 0.6397, 0.3907], ["Ge", 0.0012, 0.2529, 0.3434], ["Ge", 0.2487, 0.9963, 0.342], ["Ge", 0.0043, 0.7525, 0.3443], ["Ge", 0.2533, 0.5008, 0.3462], ["Ge", 0.5008, 0.2528, 0.346], ["Ge", 0.7507, 0.0053, 0.3434], ["Ge", 0.5026, 0.7493, 0.3478], ["Ge", 0.7518, 0.5058, 0.3472], ["Ge", 0.125, 0.125, 0.3008], ["Ge", 0.375, 0.375, 0.3008], ["Ge", 0.125, 0.625, 0.3008], ["Ge", 0.375, 0.875, 0.3008], ["Ge", 0.625, 0.125, 0.3008], ["Ge", 0.875, 0.375, 0.3008], ["Ge", 0.625, 0.625, 0.3008], ["Ge", 0.875, 0.875, 0.3008], ["Ge", 0.0, 0.0, 0.2578], ["Ge", 0.25, 0.25, 0.2578], ["Ge", 0.0, 0.5, 0.2578], ["Ge", 0.25, 0.75, 0.2578], ["Ge", 0.5, 0.0, 0.2578], ["Ge", 0.75, 0.25, 0.2578], ["Ge", 0.5, 0.5, 0.2578], ["Ge", 0.75, 0.75, 0.2578], ["Ge", 0.125, 0.375, 0.2148], ["Ge", 0.375, 0.125, 0.2148], ["Ge", 0.125, 0.875, 0.2148], ["Ge", 0.375, 0.625, 0.2148], ["Ge", 0.625, 0.375, 0.2148], ["Ge", 0.875, 0.125, 0.2148], ["Ge", 0.625, 0.875, 0.2148], ["Ge", 0.875, 0.625, 0.2148], ["Ge", 0.0, 0.25, 0.1719], ["Ge", 0.25, 0.0, 0.1719], ["Ge", 0.0, 0.75, 0.1719], ["Ge", 0.25, 0.5, 0.1719], ["Ge", 0.5, 0.25, 0.1719], ["Ge", 0.75, 0.0, 0.1719], ["Ge", 0.5, 0.75, 0.1719], ["Ge", 0.75, 0.5, 0.1719], ["Ge", 0.125, 0.125, 0.1289], ["Ge", 0.375, 0.375, 0.1289], ["Ge", 0.125, 0.625, 0.1289], ["Ge", 0.375, 0.875, 0.1289], ["Ge", 0.625, 0.125, 0.1289], ["Ge", 0.875, 0.375, 0.1289], ["Ge", 0.625, 0.625, 0.1289], ["Ge", 0.875, 0.875, 0.1289], ["Ge", 0.009, 0.9942, 0.0842], ["Ge", 0.2486, 0.2535, 0.0866], ["Ge", 0.0027, 0.4976, 0.0841], ["Ge", 0.2565, 0.7434, 0.0852], ["Ge", 0.5108, 0.9937, 0.0857], ["Ge", 0.7571, 0.2461, 0.0829], ["Ge", 0.509, 0.4929, 0.087], ["Ge", 0.7488, 0.7539, 0.0864], ["Ge", 0.1316, 0.3767, 0.0392], ["Ge", 0.3939, 0.1367, 0.0505], ["Ge", 0.1439, 0.8712, 0.0407], ["Ge", 0.3886, 0.618, 0.0449], ["Ge", 0.6385, 0.3817, 0.0414], ["Ge", 0.8865, 0.1185, 0.0393], ["Ge", 0.6336, 0.8739, 0.0385], ["Ge", 0.8764, 0.632, 0.0459], ["Ge", 0.0415, 0.2171, 0.9978], ["Ge", 0.2792, 0.0176, 0.0061], ["Ge", 0.9938, 0.7597, 0.0024], ["Ge", 0.2889, 0.4793, 0.9998], ["Ge", 0.495, 0.2692, 0.0036], ["Ge", 0.7887, 0.9721, 0.9946], ["Ge", 0.5186, 0.7264, 0.9996], ["Ge", 0.739, 0.5344, 0.0003], ["O", 0.6804, 0.6276, 0.8184], ["O", 0.0476, 0.5088, 0.5805], ["Sc", 0.006, 0.4049, 0.6942], ["Si", 0.2521, 0.9452, 0.5532], ["Sc", 0.9051, 0.9473, 0.7518], ["O", 0.9263, 0.714, 0.5315], ["O", 0.3589, 0.8511, 0.5711], ["Sc", 0.4272, 0.2986, 0.684], ["O", 0.2056, 0.1969, 0.751], ["Sc", 0.148, 0.354, 0.7769], ["O", 0.9576, 0.0321, 0.8062], ["O", 0.498, 0.6363, 0.8668], ["O", 0.7777, 0.0342, 0.6143], ["Si", 0.1658, 0.4771, 0.6062], ["O", 0.1575, 0.1079, 0.9881], ["O", 0.9007, 0.8699, 0.9793], ["O", 0.391, 0.0453, 0.8063], ["O", 0.6544, 0.1315, 0.882], ["Sc", 0.6435, 0.1414, 0.7173], ["O", 0.2602, 0.6644, 0.7055], ["Sc", 0.8779, 0.2031, 0.7641], ["O", 0.5465, 0.9641, 0.9123], ["Sc", 0.0854, 0.7799, 0.9117], ["O", 0.8812, 0.3676, 0.6462], ["Sc", 0.6403, 0.2803, 0.8462], ["O", 0.9011, 0.7182, 0.8977], ["O", 0.3909, 0.8927, 0.6499], ["O", 0.46, 0.2773, 0.8719], ["O", 0.5787, 0.9099, 0.6041], ["O", 0.1366, 0.5143, 0.655], ["Si", 0.876, 0.0874, 0.584], ["Si", 0.8997, 0.3898, 0.8393], ["O", 0.6484, 0.4424, 0.8647], ["O", 0.8563, 0.7712, 0.8225], ["O", 0.0469, 0.683, 0.96], ["O", 0.8122, 0.2083, 0.5652], ["O", 0.1661, 0.463, 0.728], ["O", 0.6487, 0.3529, 0.5351], ["Sc", 0.462, 0.5216, 0.6251], ["O", 0.4971, 0.5197, 0.5603], ["Sc", 0.3927, 0.6681, 0.554], ["O", 0.3131, 0.0152, 0.5167], ["O", 0.1507, 0.8599, 0.5349], ["O", 0.2853, 0.3027, 0.8191], ["Si", 0.0484, 0.0112, 0.8423], ["O", 0.0299, 0.2296, 0.9456], ["O", 0.2847, 0.5445, 0.5921], ["Sc", 0.3632, 0.9896, 0.6961], ["O", 0.5959, 0.2861, 0.6851], ["O", 0.4791, 0.6663, 0.7254], ["Si", 0.2358, 0.5308, 0.692], ["O", 0.5713, 0.1388, 0.605], ["O", 0.8699, 0.5995, 0.77], ["O", 0.3512, 0.0364, 0.9575], ["Si", 0.2157, 0.5345, 0.9075], ["Sc", 0.7349, 0.3945, 0.6829], ["O", 0.0984, 0.25, 0.6802], ["O", 0.3958, 0.8782, 0.439], ["O", 0.7843, 0.2704, 0.7212], ["O", 0.6243, 0.0271, 0.6736], ["O", 0.4979, 0.4551, 0.483], ["Si", 0.3168, 0.9776, 0.8397], ["O", 0.5023, 0.7211, 0.5106], ["O", 0.15, 0.3327, 0.6046], ["O", 0.0672, 0.1151, 0.8752], ["O", 0.9966, 0.3282, 0.75], ["O", 0.6796, 0.5733, 0.5134], ["Sc", 0.3472, 0.6729, 0.8418], ["O", 0.2408, 0.2645, 0.8999], ["O", 0.1022, 0.1055, 0.4455], ["Sc", 0.3803, 0.192, 0.7754], ["O", 0.8795, 0.3965, 0.5382], ["O", 0.3591, 0.8472, 0.8557], ["Si", 0.8198, 0.6345, 0.8128], ["Si", 0.4528, 0.8449, 0.6108], ["O", 0.0855, 0.476, 0.9085], ["Sc", 0.9132, 0.5376, 0.9128], ["Sc", 0.479, 0.1382, 0.9122], ["Si", 0.8495, 0.6581, 0.7249], ["O", 0.771, 0.0546, 0.7523], ["O", 0.7252, 0.7889, 0.4827], ["O", 0.8827, 0.5362, 0.8426], ["Sc", 0.3797, 0.8869, 0.9195], ["O", 0.1995, 0.0561, 0.6855], ["O", 0.7078, 0.6829, 0.7199], ["Si", 0.867, 0.8258, 0.8678], ["O", 0.629, 0.6298, 0.9795], ["Sc", 0.1901, 0.0888, 0.9234], ["Si", 0.5959, 0.5989, 0.7124], ["Si", 0.5223, 0.4048, 0.7694], ["Si", 0.6819, 0.0048, 0.9043], ["O", 0.1874, 0.9084, 0.9255], ["Sc", 0.1741, 0.1559, 0.6268], ["O", 0.9096, 0.7867, 0.726], ["O", 0.5667, 0.2774, 0.7886], ["O", 0.7792, 0.2305, 0.4851], ["O", 0.5241, 0.0911, 0.4679], ["O", 0.882, 0.5438, 0.6973], ["Si", 0.4565, 0.2239, 0.603], ["O", 0.9219, 0.902, 0.4542], ["O", 0.8084, 0.3067, 0.8151], ["O", 0.3808, 0.3615, 0.9843], ["O", 0.3311, 0.0514, 0.8828], ["O", 0.4485, 0.1352, 0.7224], ["O", 0.8738, 0.3984, 0.44], ["Si", 0.5794, 0.473, 0.5242], ["O", 0.8914, 0.3654, 0.8879], ["O", 0.9938, 0.8974, 0.8695], ["Sc", 0.0583, 0.2959, 0.8918], ["O", 0.2064, 0.666, 0.8867], ["O", 0.6045, 0.641, 0.4421], ["Si", 0.582, 0.5494, 0.8425], ["O", 0.4705, 0.7019, 0.6081], ["O", 0.9888, 0.1527, 0.6054], ["O", 0.3028, 0.4695, 0.8741], ["O", 0.4885, 0.3529, 0.6215], ["O", 0.1774, 0.9669, 0.8274], ["O", 0.0488, 0.5391, 0.475], ["O", 0.0375, 0.3587, 0.8294], ["O", 0.3589, 0.1851, 0.6387], ["O", 0.9111, 0.9959, 0.5499], ["Si", 0.7793, 0.2981, 0.5286], ["O", 0.4086, 0.231, 0.5582], ["Si", 0.6248, 0.6876, 0.4893], ["Sc", 0.9818, 0.8671, 0.5204], ["O", 0.5485, 0.2034, 0.9605], ["O", 0.4319, 0.7792, 0.9607], ["Si", 0.6382, 0.0267, 0.6252], ["O", 0.6166, 0.477, 0.7406], ["O", 0.406, 0.3639, 0.7452], ["O", 0.3204, 0.6786, 0.7843], ["O", 0.2103, 0.0293, 0.5895], ["O", 0.3529, 0.4691, 0.6735], ["Sc", 0.396, 0.1572, 0.5053], ["Sc", 0.959, 0.3319, 0.5953], ["O", 0.8258, 0.4945, 0.9595], ["O", 0.3505, 0.8627, 0.7353], ["O", 0.2697, 0.5449, 0.952], ["O", 0.6015, 0.5405, 0.6675], ["Sc", 0.9674, 0.5545, 0.5282], ["O", 0.7581, 0.9111, 0.8777], ["O", 0.7522, 0.0263, 0.9464], ["Si", 0.1222, 0.1458, 0.7134], ["Si", 0.3259, 0.3258, 0.8656], ["Si", 0.3513, 0.7228, 0.7389], ["O", 0.4945, 0.4916, 0.8074], ["O", 0.2889, 0.2557, 0.4713], ["O", 0.0018, 0.0849, 0.7299]]}, "structure_after_r2scan": {"lattice_angstrom": [[11.361, 0.0, 0.0], [0.0, 11.361, 0.0], [0.0, 0.0, 33.05]], "sites_fractional": [["Ge", 0.0153, 0.9809, 0.4197], ["Ge", 0.2099, 0.2013, 0.4273], ["Ge", 0.988, 0.4866, 0.4293], ["Ge", 0.3197, 0.8085, 0.4764], ["Ge", 0.4929, 0.0051, 0.4269], ["Ge", 0.7766, 0.2694, 0.4318], ["Ge", 0.4914, 0.5154, 0.4283], ["Ge", 0.7855, 0.7988, 0.4323], ["Ge", 0.1235, 0.369, 0.3885], ["Ge", 0.3637, 0.1175, 0.3827], ["Ge", 0.1554, 0.8369, 0.3888], ["Ge", 0.3451, 0.6437, 0.3893], ["Ge", 0.6195, 0.3731, 0.3885], ["Ge", 0.8765, 0.1217, 0.3855], ["Ge", 0.6338, 0.8875, 0.3873], ["Ge", 0.8785, 0.6342, 0.3902], ["Ge", 1.0, 0.2507, 0.3437], ["Ge", 0.2429, 0.9877, 0.343], ["Ge", 0.0035, 0.7511, 0.3443], ["Ge", 0.2493, 0.4987, 0.345], ["Ge", 0.4953, 0.2483, 0.3444], ["Ge", 0.7512, 0.0037, 0.342], ["Ge", 0.4987, 0.7493, 0.3471], ["Ge", 0.7491, 0.5038, 0.3468], ["Ge", 0.125, 0.125, 0.3008], ["Ge", 0.375, 0.375, 0.3008], ["Ge", 0.125, 0.625, 0.3008], ["Ge", 0.375, 0.875, 0.3008], ["Ge", 0.625, 0.125, 0.3008], ["Ge", 0.875, 0.375, 0.3008], ["Ge", 0.625, 0.625, 0.3008], ["Ge", 0.875, 0.875, 0.3008], ["Ge", 0.0, 0.0, 0.2578], ["Ge", 0.25, 0.25, 0.2578], ["Ge", 0.0, 0.5, 0.2578], ["Ge", 0.25, 0.75, 0.2578], ["Ge", 0.5, 0.0, 0.2578], ["Ge", 0.75, 0.25, 0.2578], ["Ge", 0.5, 0.5, 0.2578], ["Ge", 0.75, 0.75, 0.2578], ["Ge", 0.125, 0.375, 0.2148], ["Ge", 0.375, 0.125, 0.2148], ["Ge", 0.125, 0.875, 0.2148], ["Ge", 0.375, 0.625, 0.2148], ["Ge", 0.625, 0.375, 0.2148], ["Ge", 0.875, 0.125, 0.2148], ["Ge", 0.625, 0.875, 0.2148], ["Ge", 0.875, 0.625, 0.2148], ["Ge", 0.0, 0.25, 0.1719], ["Ge", 0.25, 0.0, 0.1719], ["Ge", 0.0, 0.75, 0.1719], ["Ge", 0.25, 0.5, 0.1719], ["Ge", 0.5, 0.25, 0.1719], ["Ge", 0.75, 0.0, 0.1719], ["Ge", 0.5, 0.75, 0.1719], ["Ge", 0.75, 0.5, 0.1719], ["Ge", 0.125, 0.125, 0.1289], ["Ge", 0.375, 0.375, 0.1289], ["Ge", 0.125, 0.625, 0.1289], ["Ge", 0.375, 0.875, 0.1289], ["Ge", 0.625, 0.125, 0.1289], ["Ge", 0.875, 0.375, 0.1289], ["Ge", 0.625, 0.625, 0.1289], ["Ge", 0.875, 0.875, 0.1289], ["Ge", 0.0043, 0.9975, 0.0842], ["Ge", 0.2452, 0.2555, 0.0867], ["Ge", 0.9986, 0.4993, 0.0844], ["Ge", 0.2521, 0.7464, 0.0855], ["Ge", 0.5055, 0.9975, 0.086], ["Ge", 0.7526, 0.2487, 0.0834], ["Ge", 0.5029, 0.4961, 0.0866], ["Ge", 0.7449, 0.7556, 0.0865], ["Ge", 0.1227, 0.375, 0.0387], ["Ge", 0.3857, 0.1366, 0.0493], ["Ge", 0.136, 0.8722, 0.0407], ["Ge", 0.3765, 0.6174, 0.044], ["Ge", 0.63, 0.3809, 0.041], ["Ge", 0.8755, 0.1181, 0.0391], ["Ge", 0.6233, 0.8738, 0.0386], ["Ge", 0.8693, 0.631, 0.0454], ["Ge", 0.0268, 0.217, 0.998], ["Ge", 0.2632, 0.0221, 0.0059], ["Ge", 0.9837, 0.763, 0.0032], ["Ge", 0.2758, 0.4772, 0.9987], ["Ge", 0.4848, 0.2697, 0.0028], ["Ge", 0.7757, 0.971, 0.9948], ["Ge", 0.5066, 0.7272, 0.0002], ["Ge", 0.7272, 0.536, 0.0005], ["O", 0.6498, 0.6142, 0.8139], ["O", 0.0199, 0.4937, 0.5789], ["Sc", 0.9815, 0.3893, 0.6918], ["Si", 0.2236, 0.9241, 0.5481], ["Sc", 0.8808, 0.9334, 0.7483], ["O", 0.8932, 0.6973, 0.5284], ["O", 0.3227, 0.8262, 0.5675], ["Sc", 0.4027, 0.285, 0.682], ["O", 0.1801, 0.1827, 0.7479], ["Sc", 0.1211, 0.3386, 0.7745], ["O", 0.9304, 0.0214, 0.8038], ["O", 0.4687, 0.6277, 0.8633], ["O", 0.7443, 0.0234, 0.6145], ["Si", 0.1387, 0.4623, 0.6037], ["O", 0.1401, 0.1071, 0.9869], ["O", 0.8892, 0.8711, 0.9799], ["O", 0.3647, 0.0323, 0.8047], ["O", 0.632, 0.122, 0.8811], ["Sc", 0.6163, 0.1249, 0.7127], ["O", 0.2327, 0.6519, 0.703], ["Sc", 0.8507, 0.1886, 0.7612], ["O", 0.524, 0.9575, 0.9129], ["Sc", 0.0625, 0.7715, 0.9105], ["O", 0.8572, 0.3525, 0.6438], ["Sc", 0.611, 0.2691, 0.8449], ["O", 0.8769, 0.7064, 0.8971], ["O", 0.3568, 0.8737, 0.6443], ["O", 0.432, 0.2663, 0.8705], ["O", 0.545, 0.8963, 0.598], ["O", 0.1121, 0.5008, 0.6522], ["Si", 0.843, 0.0737, 0.5829], ["Si", 0.8711, 0.3764, 0.8362], ["O", 0.6174, 0.4331, 0.8614], ["O", 0.8248, 0.7578, 0.8221], ["O", 0.0365, 0.6872, 0.9609], ["O", 0.781, 0.1942, 0.5629], ["O", 0.1404, 0.4479, 0.7251], ["O", 0.6234, 0.3448, 0.53], ["Sc", 0.4383, 0.5069, 0.6227], ["O", 0.4697, 0.5069, 0.5555], ["Sc", 0.3599, 0.6442, 0.5512], ["O", 0.3024, 0.9661, 0.5084], ["O", 0.1139, 0.85, 0.5314], ["O", 0.2592, 0.2887, 0.8166], ["Si", 0.0195, 0.0014, 0.8407], ["O", 0.0055, 0.2282, 0.946], ["O", 0.2564, 0.5307, 0.5883], ["Sc", 0.3495, 0.9794, 0.6898], ["O", 0.5712, 0.2693, 0.6801], ["O", 0.4509, 0.6489, 0.7225], ["Si", 0.2103, 0.5177, 0.6897], ["O", 0.5421, 0.125, 0.5998], ["O", 0.8431, 0.5916, 0.7675], ["O", 0.3293, 0.0319, 0.9562], ["Si", 0.1884, 0.5235, 0.9056], ["Sc", 0.7104, 0.3794, 0.6799], ["O", 0.0733, 0.2337, 0.6768], ["O", 0.404, 0.8781, 0.4372], ["O", 0.7557, 0.2555, 0.7186], ["O", 0.573, 0.0087, 0.669], ["O", 0.4749, 0.4518, 0.478], ["Si", 0.2904, 0.9689, 0.8391], ["O", 0.4741, 0.7243, 0.5038], ["O", 0.1258, 0.3178, 0.6024], ["O", 0.0356, 0.1038, 0.8745], ["O", 0.971, 0.3119, 0.7469], ["O", 0.6495, 0.5717, 0.511], ["Sc", 0.3178, 0.6669, 0.8391], ["O", 0.2114, 0.2535, 0.8972], ["O", 0.1004, 0.0934, 0.4437], ["Sc", 0.3536, 0.1776, 0.7734], ["O", 0.8526, 0.3832, 0.537], ["O", 0.3315, 0.8388, 0.8554], ["Si", 0.7895, 0.6227, 0.8102], ["Si", 0.4219, 0.8268, 0.606], ["O", 0.0568, 0.4673, 0.9064], ["Sc", 0.8824, 0.5239, 0.9091], ["Sc", 0.4548, 0.1303, 0.9126], ["Si", 0.8216, 0.6447, 0.7218], ["O", 0.7459, 0.0384, 0.7469], ["O", 0.7059, 0.7846, 0.4794], ["O", 0.8516, 0.5228, 0.8396], ["Sc", 0.3574, 0.8788, 0.9195], ["O", 0.1787, 0.0424, 0.6815], ["O", 0.6796, 0.6675, 0.7169], ["Si", 0.8405, 0.8133, 0.8672], ["O", 0.6183, 0.6327, 0.9801], ["Sc", 0.1652, 0.079, 0.922], ["Si", 0.5684, 0.5825, 0.7101], ["Si", 0.4927, 0.3921, 0.7672], ["Si", 0.6595, 0.9971, 0.9046], ["O", 0.165, 0.9011, 0.9237], ["Sc", 0.1484, 0.1416, 0.6233], ["O", 0.8814, 0.7737, 0.7218], ["O", 0.5365, 0.2665, 0.7875], ["O", 0.7611, 0.2198, 0.4825], ["O", 0.5145, 0.0848, 0.471], ["O", 0.8538, 0.5275, 0.6954], ["Si", 0.4268, 0.2092, 0.6001], ["O", 0.9107, 0.8908, 0.4532], ["O", 0.7803, 0.2927, 0.8121], ["O", 0.3709, 0.3622, 0.984], ["O", 0.3073, 0.0431, 0.8818], ["O", 0.4255, 0.1255, 0.7201], ["O", 0.867, 0.3915, 0.4414], ["Si", 0.5543, 0.465, 0.5192], ["O", 0.8612, 0.3524, 0.8849], ["O", 0.9668, 0.8858, 0.8672], ["Sc", 0.0289, 0.2844, 0.8909], ["O", 0.1806, 0.6554, 0.885], ["O", 0.5883, 0.6373, 0.4382], ["Si", 0.5507, 0.5391, 0.8388], ["O", 0.4444, 0.6847, 0.6031], ["O", 0.9595, 0.1365, 0.6031], ["O", 0.2736, 0.457, 0.8718], ["O", 0.4591, 0.339, 0.6173], ["O", 0.1506, 0.9604, 0.8268], ["O", 0.038, 0.5293, 0.4767], ["O", 0.009, 0.3461, 0.8268], ["O", 0.3341, 0.1683, 0.6368], ["O", 0.8734, 0.9787, 0.5496], ["Si", 0.7533, 0.2854, 0.5259], ["O", 0.3729, 0.2119, 0.556], ["Si", 0.603, 0.6855, 0.4849], ["Sc", 0.9436, 0.8525, 0.5183], ["O", 0.5295, 0.2005, 0.9589], ["O", 0.4148, 0.7753, 0.9614], ["Si", 0.6025, 0.0117, 0.6213], ["O", 0.5887, 0.4609, 0.7382], ["O", 0.3784, 0.3503, 0.7422], ["O", 0.2929, 0.6769, 0.7812], ["O", 0.1952, 0.0249, 0.5802], ["O", 0.3276, 0.4569, 0.6706], ["Sc", 0.3767, 0.1318, 0.5045], ["Sc", 0.9323, 0.3171, 0.5925], ["O", 0.8052, 0.49, 0.9582], ["O", 0.3335, 0.8528, 0.7291], ["O", 0.2454, 0.5317, 0.9498], ["O", 0.5741, 0.5238, 0.6649], ["Sc", 0.942, 0.5401, 0.5262], ["O", 0.7331, 0.8994, 0.8783], ["O", 0.7318, 0.0197, 0.9463], ["Si", 0.0996, 0.1296, 0.7099], ["Si", 0.2978, 0.3137, 0.8633], ["Si", 0.3261, 0.7135, 0.7352], ["O", 0.4619, 0.4816, 0.8041], ["O", 0.2769, 0.2346, 0.4727], ["O", 0.9793, 0.0686, 0.7265]]}, "definitions": "The barrier for holes is the channel's valence edge less the insulator's, and that for electrons is the insulator's conduction edge less the channel's. By our own rule, the glass's valence edge passes over one filled level for every 20 anions, which in oxides usually puts it 0.2 to 0.7 eV under the highest, and with nitrogen can put it further. Its conduction edge passes over up to as many empty levels that are spread over fewer than ten atoms.", "run_times": ["r²SCAN and HSE06 on the channel's crystal in our DFT code (8 atoms): 44 s on 16 vCPUs (Intel Xeon).", "melt, quench and vibrations of the glass with PET-MAD, 6 runs (110 atoms): 1,724 to 2,504 s each on 4 vCPUs (AMD EPYC).", "r²SCAN relaxation of the glass in our DFT code, 6 runs (110 atoms): 144 to 370 s each on 16 vCPUs (AMD EPYC, Intel Xeon).", "levels of the glass in our DFT code, once with HSE06 and twice with dielectric-dependent PBE0, 6 runs (110 atoms): 204 to 1,012 s each on 16 vCPUs (AMD EPYC).", "melt and quench of the insulator on the channel with PET-MAD, 10 runs (236 atoms): 1,069 to 1,780 s each on 16 vCPUs (AMD EPYC).", "r²SCAN relaxation of the stack in our DFT code, 10 runs (236 atoms): 254 to 833 s each on 16 vCPUs (AMD EPYC, Intel Xeon)."]}